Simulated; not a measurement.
{"formula": "Ni3Cu3Zn", "space_group": "P6_3/m", "property": "orbital make-up of the electronic states", "method": {"name": "r²SCAN, with Löwdin's projections of the states", "program": "our DFT code", "known_error": "In our tests on 61 crystals, our DFT code and VASP agreed within 0.05 eV on a centre and 1 point on a share nine times in ten, but another choice of orbitals often changes a share by 10 to 60% of itself, and typically moves a centre by 0.1 eV, or by 0.3 for an early metal's d and 0.7 for a metal's p."}, "notes": ["Our DFT code projects the states on free atoms' orbitals, made orthogonal by Löwdin's method, and our own script averages over energy, so counts and shares are approximate.", "A shell's centre is the mean energy of the middle 80% of its filled states, over all its element's atoms, and its marks are the means around their 10% and 90% points. Its count includes its share of the bonds, so a formally empty shell has one too.", "In our tests against measurement (in arXiv:1505.05245 and arXiv:2007.11150), r²SCAN put the d states of Zn and Cd 1.6 to 3.2 eV too high.", "Energies are from the Fermi level, and states are counted down to −12 eV, or −17 for Zn 3d. A shell may have gaps between its marks, so its centre is a mean and needn't be a level. Weight in a distant band can pull a mark far out, and the centre too.", "Densities of states are of both spins, and are converged to about 5%, except beside narrow peaks and in dips. Those at the Fermi level are averaged over about 0.1 eV, so beside a steep edge they take in its tail.", "The rest of the states lies in shells that aren't named, such as most elements' outer s, or in no orbital, as between the atoms. Most metals' empty p shells aren't projected on, so their neighbours' counts and shares take in part of that weight."], "caution": "The crystal's structure or ground state is in some doubt; see the notes after the results.", "structure": {"cell": {"a": 6.633, "c": 4.111}, "sites": [["Ni", "6h", 0.0443, 0.2318, 0.25], ["Cu", "6h", 0.4699, 0.3771, 0.25], ["Zn", "2c", "1/3", "2/3", 0.25]], "relaxed_in": "r²SCAN", "starting_structure": "a calculated one from the Alexandria database"}, "values": {"filled_shells": {"Ni 3d": {"electrons_per_atom": 8.9, "centre_eV": -1.74, "lower_mark_eV": -3.8, "upper_mark_eV": -0.5}, "Cu 3d": {"electrons_per_atom": 9.8, "centre_eV": -3.13, "lower_mark_eV": -4.4, "upper_mark_eV": -1.7}, "Zn 3d": {"electrons_per_atom": 10.0, "centre_eV": -7.6, "lower_mark_eV": -7.8, "upper_mark_eV": -6.9}}, "states_at_the_fermi_level_per_eV_per_atom": 0.54, "mean_states_per_eV_per_atom_in_ranges_from_the_fermi_level": {"−1.5 to 0 eV": 1.45, "−0.3 to 0 eV": 0.7, "0 to 0.3 eV": 0.51, "0 to 1.5 eV": 0.39}, "shares_at_the_fermi_level_percent": {"Ni 3d": 65, "Cu 3d": 9, "the rest": 26}, "states_at_the_fermi_level_per_eV_per_atom_of_its_element": {"Ni 3d": 0.83, "Cu 3d": 0.12, "Zn 3d": 0.009}}, "ground_state": {"method": "r²SCAN", "program": "our DFT code", "energy_above_hull_meV_per_atom": 57, "magnetic_order": "antiferromagnetic", "kind_of_order_is_decided_in_this_method": false}, "notes_on_the_results": {"notes": ["Within 1.5 eV of the Fermi level the density of states, per eV and atom and averaged over about 0.1 eV, is highest (2.08) at −0.75 eV. Within 1.5 eV of the Fermi level it is lowest (0.27) at the upper end of that range.", "The remaining notes are on the crystal's structure and ground state.", "The magnetic order is undecided, since the lowest states are too close to rank with confidence. DFT often gives a metal weak moments that the real one lacks, so this one's may not be real."]}, "run_times": {"this_property": ["Our DFT code, r²SCAN single point with density of states (28 atoms, 162 k-points, 960-point k-mesh for the density of states, spin-polarised): 5.5 min on 16 vCPUs (Intel Xeon)."]}}